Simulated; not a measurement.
{"conductor": "MoSi2 (C11b)", "boundary": "(112)[1-10] symmetric tilt boundary", "disorientation_deg": 60, "guest": "Mg in place of Mo", "series": ["The resistance that guests add to the (112)[1-10] symmetric tilt boundary of MoSi2 (C11b)", "The resistance that Mg adds to conductors' grain boundaries"], "method": "Landauer transmission at zero bias between two semi-infinite perfect crystals, from plane-wave PAW DFT in our DFT code, in r²SCAN, PBEsol and LAK (the meta-GGA of Lebeda, Aschebrock and Kümmel), all on one structure. The junction's potential comes from a slab of 107 atoms, with about 25 Å or more of each crystal, k-points that span 38 Å or more, a Gaussian smearing of 0.1 eV and no search for lower electronic states. The program then solved that slab again with Fermi–Dirac occupations at 300 K, on k-points that it chose for an error of 1% in the resistance (676 inequivalent ones in r²SCAN, where the table of runs counts the first run's). Each crystal's potential comes from a bulk run of its own. The plane waves fade out smoothly around 450 eV in r²SCAN, 300 eV in PBEsol and 570 eV in LAK. The conductance per area, G, is averaged over the electrons' energies at 300 K, with the atoms at rest, and is summed over 1,807 inequivalent k-points in r²SCAN, which the program refined. With G₁ and G₂ the perfect crystals' ballistic conductances, the specific resistance is 1/G − (1/G₁ + 1/G₂)/2, a formula that takes the arriving electrons' directions to be randomised. 1 fΩ m² is 10⁻¹⁵ Ω m². Those sizes and methods are of the cell with 4.89 guests per nm². The clean boundary has the same cutoffs, in its own repeat.", "structure_found_by": "The clean boundary is flat, ordered and at 0 K. 1,605 trials on interatomic potentials, ranked by the learned potential PET-MAD, proposed its forms, at the crystal's own composition. r²SCAN relaxed the best in a periodic bicrystal, whose boundaries are about 14 Å apart, and this is the lowest that ended soundly, or the simplest that ties with it. It was then set between two perfect crystals at r²SCAN's lattice, which were held at the offset of that bicrystal's grains, and r²SCAN relaxed the 21 Å between them again, in a slab with about 7 Å or more of each. At 1.22 guests per nm², a learned potential proposed the guest's sites, r²SCAN relaxed 2 of them, and the lowest sound one was taken. Each denser cell starts from that site in a smaller repeat, with no new search, so it needn't be the lowest form at its coverage, and whether it would form wasn't calculated. Every cell was relaxed as a bicrystal with guests at one of its two boundaries, whose grains could part and slide, and then between perfect crystals as the clean one was. The guests are an ordered array, and not a random one. The dilute guest had no moment over 0.1 μB, so no cell has spin.", "tests": "On 15 ordered grain boundaries in 11 conductors, 25 Å of each crystal in the slab changed the resistance by at most 0.5%. Relaxing a region about 10 Å thicker around each of those boundaries changed its resistance by at most 2%. As a second code, SIESTA with TBtrans repeated 200 of our smaller ordered boundaries in PBEsol, on the same structures and by the same formula. Of those, 95 had a guest, and 183 were drawn at random. It gave no result on 2 more. Our DFT code's whole resistance differed from SIESTA's by a median 1.3%, and by at most 20%. In seven null tests, in which the guest was the host's own atom in a shaken supercell, the resistance came within 1.5% of the clean boundary's, and our margin for a real change is twice that. Without the refined run, what the guests add in the main method moved by a median 0.2% of the clean boundary's resistance, and by at most 3%, in 51 cells of 19 cases. A null test at copper's coherent twin was then 3.6% off, so without that run the margin is 7% at a boundary that reflects under a tenth. None of those 51 cells was of this crystal.", "lab_check": "We found no usable measurement of what a known amount of an impurity adds to a boundary's resistance. On elemental metals' clean boundaries this method missed its lab check, as in earlier studies, since real polycrystals resisted up to several times as much.", "the_dilute_site": {"about": "In r²SCAN, PBEsol and RPBE, on r²SCAN's structures, scaled to each method's lattice, at a fixed length and at 0 K. A negative energy favours the boundary over the guest's lowest such site in the bulk. That form was also relaxed in a larger cell, of 432 sites, and these energies count from there. In 20 tests, twice the area moved such an energy by about 0.04 eV on average (3 to 6% of the mean size), and by 0.2 eV at most. The lab check above isn't of these energies.", "sort": "in place of Mo", "distance_from_the_boundary's_plane_A": 0.0}, "by_coverage": [{"guests_per_nm2": 1.22, "guests'_spacing_along_their_rows_and_between_those_A": [9.1, 9.1], "doubts": ["Some of these results are doubtful; see the notes after them."], "results": {"r²SCAN": {"specific_resistance_fOhm_m2": 14.6, "conductance_per_fOhm_m2": 0.04491, "perfect_crystal's_ballistic_conductance_per_fOhm_m2": 0.13, "percent_of_channels_reflected": 65.4, "program's_estimate_of_the_k_sum's_error_in_the_conductance_percent": 0.9}, "PBEsol": {"specific_resistance_fOhm_m2": 12.7, "conductance_per_fOhm_m2": 0.05093, "perfect_crystal's_ballistic_conductance_per_fOhm_m2": 0.144, "percent_of_channels_reflected": 64.7, "program's_estimate_of_the_k_sum's_error_in_the_conductance_percent": 1.0}, "LAK": {"specific_resistance_fOhm_m2": 16.5, "conductance_per_fOhm_m2": 0.03982, "perfect_crystal's_ballistic_conductance_per_fOhm_m2": 0.116, "percent_of_channels_reflected": 65.8, "program's_estimate_of_the_k_sum's_error_in_the_conductance_percent": 0.9}}, "clean_boundary's_specific_resistance_fOhm_m2": {"r²SCAN": 14.8, "PBEsol": 13.7, "LAK": 16.4}, "added_resistance_fOhm_m2": {"r²SCAN": -0.3, "PBEsol": -1.0, "LAK": 0.1}, "added_as_percent_of_the_clean": {"r²SCAN": -2, "PBEsol": -7, "LAK": 1}, "agreement": "The change is within our margin of 3% in some of the methods.", "in_r²SCAN": {"guest's_neighbours_within_1.25_times_its_shortest_bonds_A": {"Si": [2.66, 2.66, 2.8, 2.8, 2.8, 2.8, 2.81, 2.81, 2.83, 2.83]}, "widening_over_the_clean_boundary_A": 0.09, "grains'_slide_from_the_start_A": 0.0, "largest_change_in_a_distance_under_3.5_A_from_the_start_A": 0.04, "guest's_Bader_charge_e": "left out, as the program doubted its basins"}, "notes_on_the_results": {"doubts": ["The methods differ by more than twofold on what the guest adds, so its size is unsettled.", "In r²SCAN and PBEsol and LAK this cell or the clean one lacks the second, refined self-consistent run, so their difference is less sure.", "That matters more in this crystal. ", "In the transmission's longer slab r²SCAN leaves a force of 0.11 eV/Å on a relaxed atom.", "In r²SCAN, PBEsol and LAK: a crystal has few channels. "]}}, {"guests_per_nm2": 2.44, "guests'_spacing_along_their_rows_and_between_those_A": [6.4, 6.4], "doubts": ["Some of these results are doubtful; see the notes after them."], "results": {"r²SCAN": {"specific_resistance_fOhm_m2": 11.8, "conductance_per_fOhm_m2": 0.05129, "perfect_crystal's_ballistic_conductance_per_fOhm_m2": 0.13, "percent_of_channels_reflected": 60.5, "program's_estimate_of_the_k_sum's_error_in_the_conductance_percent": 0.9}, "PBEsol": {"specific_resistance_fOhm_m2": 11.4, "conductance_per_fOhm_m2": 0.05464, "perfect_crystal's_ballistic_conductance_per_fOhm_m2": 0.144, "percent_of_channels_reflected": 62.1, "program's_estimate_of_the_k_sum's_error_in_the_conductance_percent": 0.9}, "LAK": {"specific_resistance_fOhm_m2": 12.5, "conductance_per_fOhm_m2": 0.04743, "perfect_crystal's_ballistic_conductance_per_fOhm_m2": 0.116, "percent_of_channels_reflected": 59.3, "program's_estimate_of_the_k_sum's_error_in_the_conductance_percent": 1.0}}, "clean_boundary's_specific_resistance_fOhm_m2": {"r²SCAN": 14.8, "PBEsol": 13.7, "LAK": 16.4}, "added_resistance_fOhm_m2": {"r²SCAN": -3.0, "PBEsol": -2.3, "LAK": -3.9}, "added_as_percent_of_the_clean": {"r²SCAN": -21, "PBEsol": -17, "LAK": -24}, "agreement": "All 3 methods with a value have it lower the resistance, by 17% to 24%.", "in_r²SCAN": {"guest's_neighbours_within_1.25_times_its_shortest_bonds_A": {"Si": [2.69, 2.69, 2.83, 2.83, 2.83, 2.83, 2.84, 2.84, 2.87, 2.87]}, "widening_over_the_clean_boundary_A": 0.2, "grains'_slide_from_the_start_A": 0.01, "largest_change_in_a_distance_under_3.5_A_from_the_start_A": 0.16, "guest's_Bader_charge_e": 1.63}, "notes_on_the_results": {"doubts": ["In r²SCAN and PBEsol and LAK this cell or the clean one lacks the second, refined self-consistent run, so their difference is less sure.", "That matters more in this crystal. ", "In the transmission's longer slab r²SCAN leaves a force of 0.11 eV/Å on a relaxed atom.", "In r²SCAN, PBEsol and LAK: a crystal has few channels. "]}}, {"guests_per_nm2": 4.89, "guests'_spacing_along_their_rows_and_between_those_A": [4.5, 4.5], "doubts": ["Some of these results are doubtful; see the notes after them."], "results": {"r²SCAN": {"specific_resistance_fOhm_m2": 8.76, "conductance_per_fOhm_m2": 0.06081, "perfect_crystal's_ballistic_conductance_per_fOhm_m2": 0.13, "percent_of_channels_reflected": 53.3, "program's_estimate_of_the_k_sum's_error_in_the_conductance_percent": 0.6}, "PBEsol": {"specific_resistance_fOhm_m2": 9.26, "conductance_per_fOhm_m2": 0.0618, "perfect_crystal's_ballistic_conductance_per_fOhm_m2": 0.144, "percent_of_channels_reflected": 57.2, "program's_estimate_of_the_k_sum's_error_in_the_conductance_percent": 0.7}, "LAK": {"specific_resistance_fOhm_m2": 9.58, "conductance_per_fOhm_m2": 0.05502, "perfect_crystal's_ballistic_conductance_per_fOhm_m2": 0.116, "percent_of_channels_reflected": 52.7, "program's_estimate_of_the_k_sum's_error_in_the_conductance_percent": 0.6}}, "clean_boundary's_specific_resistance_fOhm_m2": {"r²SCAN": 14.8, "PBEsol": 13.6, "LAK": 16.3}, "added_resistance_fOhm_m2": {"r²SCAN": -6.0, "PBEsol": -4.3, "LAK": -6.7}, "added_as_percent_of_the_clean": {"r²SCAN": -41, "PBEsol": -32, "LAK": -41}, "agreement": "All 3 methods with a value have it lower the resistance, by 32% to 41%.", "in_r²SCAN": {"guest's_neighbours_within_1.25_times_its_shortest_bonds_A": {"Si": [2.76, 2.76, 2.85, 2.86, 2.86, 2.86, 3.0, 3.0, 3.02, 3.02]}, "widening_over_the_clean_boundary_A": 0.51, "grains'_slide_from_the_start_A": 0.03, "largest_change_in_a_distance_under_3.5_A_from_the_start_A": 0.38, "guest's_Bader_charge_e": 1.63}, "notes_on_the_results": {"doubts": ["In the transmission's longer slab r²SCAN leaves a force of 0.11 eV/Å on a relaxed atom.", "In r²SCAN, PBEsol and LAK: a crystal has few channels. "]}}], "the_boundary": {"about": "In r²SCAN, for the clean boundary in the periodic bicrystal. A bond joins unlike atoms within 3.28 Å. An atom is disturbed if its neighbours lie, as a root mean square, over a tenth of the shortest bond from their places in either grain.", "lattice_constants_A": [3.202, 3.202, 7.818], "energy_J_m2": 1.623, "excess_volume_A3_per_A2": 0.39, "repeat's_area_A2": 20.5, "the_boundary's_plane_is": "a mirror", "disturbed_atoms_per_nm2": 34.2, "net_bonds_missing_per_nm2": 9.8, "shortest_distances_A": {"bicrystal": {"Mo–Mo": 3.16, "Mo–Si": 2.44, "Si–Si": 2.26}, "bulk": {"Mo–Mo": 3.2, "Mo–Si": 2.6, "Si–Si": 2.58}}}, "structure_at_4.89_guests_per_nm2": {"guest's_place_among_the_atoms_between_counted_from_0": 15, "repeat_in_the_plane_A": [[4.528, 0.0, 0.0], [0.0, 4.5174, 0.0]], "lower_crystal": {"fills_the_heights_below_A": 3.787, "vectors_A": [[0.0, 4.5174, 0.0], [-4.528, 0.0, 0.0], [2.264, 1.1347, 1.9591]], "atoms_A": [["Mo", 3.398, 3.951, 6.069], ["Si", 3.398, 1.683, 7.382], ["Si", 3.398, -0.546, 8.673]]}, "atoms_between_A": [["Mo", 1.134, 2.814, 4.11], ["Si", 3.397, 1.698, 4.748], ["Si", 1.133, 0.545, 5.424], ["Mo", 3.397, 3.947, 6.072], ["Si", 1.133, 2.833, 6.715], ["Si", 3.397, 1.675, 7.378], ["Mo", 1.133, 0.563, 8.019], ["Si", 3.397, 3.967, 8.684], ["Si", 1.133, 2.816, 9.358], ["Mo", 3.397, 1.687, 10.003], ["Si", 1.133, 0.56, 10.608], ["Si", 3.397, 3.943, 11.338], ["Mo", 1.133, 2.833, 11.889], ["Si", 3.396, 1.705, 12.573], ["Si", 1.127, 0.555, 13.158], ["Mg", 3.391, 3.808, 14.355], ["Si", 1.124, 0.556, 15.552], ["Si", 3.378, 1.707, 16.138], ["Mo", 1.112, 2.835, 16.821], ["Si", 3.376, 3.945, 17.372], ["Si", 1.112, 0.562, 18.103], ["Mo", 3.376, 1.69, 18.708], ["Si", 1.112, 2.819, 19.352], ["Si", 3.376, 3.97, 20.026], ["Mo", 1.112, 0.566, 20.692], ["Si", 3.375, 1.678, 21.332], ["Si", 1.111, 2.836, 21.995], ["Mo", 3.375, 3.95, 22.638], ["Si", 1.111, 0.548, 23.286], ["Si", 3.376, 1.701, 23.962], ["Mo", 1.112, 2.817, 24.6]], "upper_crystal": {"fills_the_heights_above_A": 24.924, "vectors_A": [[0.0, -4.5174, 0.0], [4.528, 0.0, 0.0], [-2.264, -1.1347, 1.9591]], "atoms_A": [["Mo", 3.375, -2.811, 18.723], ["Si", 3.375, -0.542, 20.037], ["Si", 3.375, 1.686, 21.328]]}}, "run_times": ["r²SCAN relaxation between two leads, in our DFT code (53 atoms): 12 s on one H200.", "r²SCAN relaxation of a bicrystal and its third vector, in our DFT code, 2 runs (84 to 168 atoms): 49 to 122 s each on 32 vCPUs (AMD EPYC).", "r²SCAN relaxation of a bicrystal and its third vector, in our DFT code, 2 runs (84 to 168 atoms): 9 to 12 s each on one H200.", "r²SCAN relaxation between two leads, in our DFT code, 3 runs (53 to 212 atoms): 40 to 469 s each on 32 vCPUs (AMD EPYC, AMD EPYC 9755, Intel Xeon).", "r²SCAN transmission in our DFT code, 2 runs (107 to 428 atoms): 405 to 1,017 s each on one H100.", "PBEsol transmission in our DFT code, 3 runs (107 to 428 atoms): 87 to 702 s each on one H100.", "LAK transmission in our DFT code, 2 runs (107 to 428 atoms): 1,761 to 1,774 s each on one H100.", "r²SCAN transmission in our DFT code, 2 runs (107 to 214 atoms): 742 to 6,652 s each on 32 vCPUs (AMD EPYC 9755, Intel Xeon).", "PBEsol transmission in our DFT code, 2 runs (107 to 214 atoms): 229 to 3,093 s each on 32 vCPUs (AMD EPYC, Intel Xeon).", "LAK transmission in our DFT code, 2 runs (107 to 214 atoms): 1,507 to 7,174 s each on 32 vCPUs (Intel Xeon).", "r²SCAN relaxation of a bicrystal and its third vector, in our DFT code, 2 runs (42 atoms): 14 to 37 s each on 16 vCPUs (AMD EPYC).", "r²SCAN transmission in our DFT code (107 atoms): 157 s on one H200.", "LAK transmission in our DFT code (107 atoms): 167 s on one H200."]}